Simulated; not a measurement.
{"formula": "VCrIrPt", "space_group": "Pmmm", "property": "magnetocrystalline anisotropy and orbital moments", "method": {"name": "r²SCAN with spin–orbit coupling, in the projected form, by second variation, summed by tetrahedra", "program": "dft", "known_error": "On 20 ferromagnetic metals in our tests, given their measured structures and orders, it had the measured easy direction for 16 and the anisotropy constant within a factor of two for 10, but another order can reverse its sign. r²SCAN has no unique form for spins that can tilt. On 60 random magnets with small cells, in the DFT code but with smearing, older PAW data and coarser k-meshes, the spin–orbit part in its multicollinear form, which we trust less, differed from the projected form's by a median of 21%, and had the other sign for 6. In the projected form, second variation came within 10% of self-consistent runs for 56 of the 58 of those that had both."}, "notes": ["In the calculated order, spins are opposed in all of the Cr–V pairs at 2.73 Å and in none of the Cr–Cr pairs at 3.73 Å. The real crystal's pattern can be another.", "The anisotropy field is 2K/M, the magnetic hardness is √(K/μ₀M²), and the bound on the energy product is for a coercivity as large as that field.", "The anisotropy is for 0 K, and includes the dipolar energy. We haven't tested the orbital moments against measurements.", "The remaining notes are on the crystal's structure and ground state.", "r²SCAN puts the magnetic metals Cr, Fe and Co too low in energy beside many of their compounds, so one that has been made can seem unstable, most of all where that element is among its competing phases.", "r²SCAN can give a metal moments that are too large, or that the real one lacks, and can choose the wrong order."], "caution": "Some of these results are doubtful; see the notes after them.", "structure": {"cell": {"a": 3.733, "b": 3.829, "c": 3.896}, "sites": [["V", "1a", 0, 0, 0], ["Cr", "1g", 0, 0.5, 0.5], ["Ir", "1f", 0.5, 0.5, 0], ["Pt", "1d", 0.5, 0, 0.5]], "relaxed_in": "r²SCAN", "starting_structure": "a calculated one from the Alexandria database"}, "values": {"anisotropy_constant_MJ_per_m3": 0.57, "anisotropy_energy_meV_per_magnetic_atom": 0.099, "easy_axis": "b", "hard_axis": "a", "direction_is_clear_of_the_k_point_error": true, "anisotropy_field_T": 4.6, "magnetic_hardness_parameter": 2.7, "bound_on_the_energy_product_kJ_per_m3": 20, "spin_magnetisation_T": 0.31, "orbital_moments_μB": {"spins along b": {"V": -0.008, "Cr": 0.05, "Ir": 0.023, "Pt": -0.005}, "spins along c": {"V": -0.02, "Cr": 0.036, "Ir": -0.012, "Pt": 0.018}}}, "ground_state": {"method": "r²SCAN", "program": "dft", "energy_above_hull_meV_per_atom": 75, "magnetic_order": "ferrimagnetic"}, "notes_on_the_results": {"notes": ["Spin–orbit coupling is added to the collinear state by second variation. In r²SCAN the spin moments within atomic spheres are V −1.18, Cr 2.64 μB. The magnetic atoms are taken to be those of V and Cr.", "The easiest direction is b. Spins along c cost 0.099 meV per magnetic atom more, and along a, the hardest, 1.387. The barrier between the first two is K = 0.57 MJ/m³, to within about 0.20 from the k-points and how they are summed.", "In meV per magnetic atom, the energy along c less that along b is made of +0.087 from spin–orbit coupling in second variation with smearing, +0.011 from removing the smearing and +0.001 from the dipolar fields between the atoms (without a sample's shape). Half the change in each element's spin–orbit energy is V −0.034, Cr −0.022, Ir +1.528, Pt −1.233. That splits what two elements cause together equally between them, and would add up to the first part if second order were exact.", "Orbital moments are means over a site's atoms, projected on orthogonalised (Löwdin) atomic orbitals, in second variation, and positive where parallel to the atom's spin.", "The elements' parts nearly cancel, so second variation may be far off a self-consistent result.", "The dipolar part is summed over the spin density of the run without spin–orbit coupling. It leaves out each atom's field on itself, taking an atom to be all the points that lie nearest to it.", "In its projected form, r²SCAN sees the spin density only along the direction that is being tested, so a tilt of the spins away from that direction has no exchange field.", "The finest k-mesh has 18,522 points. The directions' energies are summed on it by tetrahedra, which have no smearing but converge more slowly with the k-mesh. The density, the spin and orbital moments and the elements' shares have a Gaussian smearing of 0.1 eV. The PAW data and the cutoff, of 627 eV, are the defaults of the DFT code."]}, "run_times": {"this_property": ["r²SCAN single point (4 atoms, 686 k-points, spin-polarised): 29 s on 4 vCPUs (Intel Xeon).", "NumPy and SciPy, dipolar sum over the spin density: 2 s on 4 vCPUs (Intel Xeon).", "r²SCAN single point with force-theorem magnetic anisotropy, continued from the converged state, 2 runs (4 atoms, 686 k-points, spin-polarised): 3.5 min (5,488-point k-mesh for the non-self-consistent bands) and 7.8 min (18,522-point k-mesh for the non-self-consistent bands) on 4 vCPUs (Intel Xeon).", "Together these used 47 vCPU-minutes."]}}